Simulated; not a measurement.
{"material": "amorphous As₃₇Ge₃₁S₃₂", "nominal_atomic_percent": {"As": 37.0, "Ge": 31.0, "S": 32.0}, "how_its_cells_were_made": "A learned potential (a NEP) cooled 6 melts of about 100 atoms (starting temperature 1200 K) at 0.7 K/ps, under 0.3 GPa, and another, PET-MAD, annealed them. VASP, in r²SCAN+rVV10 without spin, then relaxed each glass's atoms and volume at 0 K. The melts were cooled under a load, which was chosen to bring six trial glasses near their measured densities. So fast a quench leaves more disorder than a real glass has, and the composition may really crystallise or unmix.", "cell": "Number 5 of 6. One cell's values scatter about the glass's.", "atoms_in_the_cell": {"As": 36, "Ge": 30, "S": 31}, "structure": {"method": "A learned potential's quench, last relaxed in r²SCAN+rVV10 by our DFT code.", "cubic_cell_side_angstrom": 13.403, "positions_angstrom": {"As": [[0.75, 7.7, 9.58], [8.49, 1.34, 13.08], [0.53, 13.1, 10.09], [6.94, 6.62, 3.91], [9.56, 1.05, 10.88], [7.75, 0.06, 7.48], [8.59, 11.22, 6.87], [4.76, 3.2, 8.0], [6.9, 11.73, 11.22], [1.0, 11.79, 6.62], [5.97, 1.5, 10.59], [12.48, 9.45, 10.11], [1.15, 10.75, 9.83], [9.95, 0.14, 1.38], [3.52, 2.04, 6.17], [3.58, 0.95, 10.43], [10.41, 12.13, 10.69], [5.74, 8.52, 2.86], [11.96, 11.44, 6.75], [11.69, 4.88, 5.16], [6.31, 0.21, 12.72], [4.47, 11.24, 10.54], [2.78, 3.11, 9.44], [2.0, 9.61, 6.19], [11.59, 9.28, 7.78], [8.01, 8.06, 5.67], [0.69, 12.74, 4.35], [8.27, 5.41, 2.15], [7.45, 12.62, 3.46], [4.78, 7.35, 0.91], [3.7, 11.29, 12.93], [4.23, 13.03, 6.27], [9.47, 11.76, 4.63], [6.51, 10.17, 5.85], [8.67, 1.4, 3.09], [12.39, 12.88, 12.05]], "Ge": [[6.42, 0.28, 5.43], [9.72, 5.7, 6.56], [4.25, 5.67, 7.65], [11.27, 2.41, 12.02], [7.44, 5.18, 10.22], [11.84, 12.82, 8.77], [0.29, 1.71, 5.24], [1.26, 2.49, 13.0], [12.5, 5.96, 9.82], [4.6, 5.71, 5.0], [0.46, 4.34, 2.27], [1.99, 3.37, 4.1], [11.65, 6.79, 3.65], [5.15, 9.3, 12.88], [6.76, 6.03, 0.26], [10.03, 7.08, 1.78], [0.05, 5.82, 6.53], [11.61, 1.93, 0.96], [9.45, 9.38, 4.15], [5.46, 2.39, 2.75], [9.57, 1.57, 6.73], [9.64, 4.08, 9.53], [5.68, 3.83, 11.23], [13.09, 8.62, 1.09], [1.98, 9.28, 3.65], [1.54, 10.29, 12.24], [12.34, 5.44, 12.38], [0.3, 8.19, 7.2], [3.11, 12.81, 4.07], [6.79, 8.67, 9.25]], "S": [[8.64, 3.62, 7.03], [1.34, 8.16, 12.92], [0.33, 1.3, 1.28], [5.36, 9.6, 7.66], [2.02, 5.21, 5.54], [2.97, 1.13, 12.61], [13.34, 2.83, 11.18], [9.05, 9.1, 1.97], [0.01, 4.5, 8.35], [7.74, 6.8, 11.8], [11.48, 1.51, 7.95], [3.61, 4.64, 10.91], [11.65, 8.9, 4.49], [6.24, 2.47, 4.98], [1.53, 1.69, 7.18], [3.55, 10.88, 3.01], [10.38, 1.43, 4.62], [4.09, 7.91, 4.34], [3.98, 4.39, 3.16], [7.2, 10.21, 12.86], [4.72, 8.89, 10.64], [10.21, 4.41, 12.07], [11.61, 3.98, 1.89], [13.24, 11.28, 13.38], [6.46, 6.38, 8.5], [1.77, 4.47, 0.4], [3.66, 0.91, 2.52], [5.96, 3.96, 0.02], [11.18, 7.5, 13.28], [0.26, 6.66, 2.58], [10.34, 6.29, 8.84]]}}, "density": {"method": "The volume that VASP's r²SCAN+rVV10 gave after the learned potential's quench.", "known_error": "It was about 4% under the measured density in 32 chalcogenide glasses and films.", "g_per_cm3": 4.05}, "thermal_conductivity": {"method": "Calculated by the harmonic theory of Allen and Feldman, in r²SCAN+rVV10 without spin, by our plane-wave PAW DFT code. That relaxed the cell's atoms again at its volume, to 0.003 eV/Å, and found its force constants by perturbation theory, at 300 eV and Γ. They were interpolated to 4×4×4 wavevectors, with the long-ranged forces of the Born charges. A mode's diffusivity sums its couplings to the others by the heat flux, and we gave that sum's delta function a Gaussian's standard deviation of 0.57 meV, which is four spacings of the lower half of the modes. The modes have Bose–Einstein statistics, and the structure is frozen at every temperature. Anharmonicity, the long free paths of sound waves, any electrons' heat and a film's interfaces are left out.", "known_error": "It usually reads low, and it failed its check on changes. For about 35 chalcogenide glasses and films at room temperature, it gave a median of about 0.75 of the measured value, and 0.6 to 1.15 for eight in ten. Most bulk selenides read about 0.7, as did Ge₂Sb₂Te₅, the best-measured film, while one laboratory's films and two Te-rich glasses mostly read high. It followed the changes among bulk Ge–Ga–Se glasses, but among like tellurides it did worse than assuming none. Other temperatures are unchecked, and many such glasses soften or crystallise below 600 K.", "at_300_k_w_per_m_k": 0.218, "along_x_y_and_z_at_300_k_w_per_m_k": [0.199, 0.24, 0.215], "by_temperature_w_per_m_k": {"100 K": 0.186, "150 K": 0.203, "200 K": 0.211, "250 K": 0.215, "300 K": 0.218, "400 K": 0.22, "500 K": 0.221, "600 K": 0.222}}, "dielectric_response": {"method": "Perturbation theory in r²SCAN+rVV10 by our DFT code, on one shifted k-point, with the ions' part from the harmonic modes at Γ. One soft mode can dominate that part in a cell.", "known_error": "These weren't checked against measurements, and defect levels in a quenched cell's gap can inflate them. In 99 chalcogenide cells the electronic constant was a median 6% above that of a method in VASP, and the static one 9%. In this cell, the program warned that the k-points may be too few for this response.", "electronic_dielectric_constant": 10.1, "static_dielectric_constant": 18.6, "mean_born_charges_e": {"As": -0.05, "Ge": 2.15, "S": -2.03}}, "run_times": ["r²SCAN+rVV10 relaxation, perturbation theory with a field and Allen–Feldman sums in our DFT code (97 atoms): 587 s on 16 vCPUs (AMD EPYC)."]}